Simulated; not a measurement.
{"formula": "Sr2Rh4Sn3Sb", "space_group": "P-4m2", "property": "surface energy and work function", "of": {"face": "(1 0 0)", "terminations": ["SrRh2SnSb, with SrRh2Sn2 at 2.28 Å beneath it as cut", "SrRh2Sn2, with SrRh2SnSb at 2.29 Å beneath it as cut"]}, "method": {"name": "r²SCAN on a slab", "program": "dft", "known_error": "In our r²SCAN tests, work functions were 0.2 eV too low on average and up to 0.7 (37 faces of 16 crystals), and five elements' mean surface energies within 21% of measurement; compounds' are untested."}, "notes": ["The surface stress is rough: in our test on one face of a metal, it went from 0.8 to 1.9 N/m with the mesh and the thickness.", "The cut breaks 12.4 Sr–Rh (3.47 to 3.51 Å), 10.3 Sr–Sn (3.48 to 3.53 Å), 6.2 Rh–Sn (2.64 to 2.65 Å), 4.1 Rh–Rh (3.23 Å), 4.1 Sn–Sb (3.23 Å), 2.1 Rh–Sb (2.65 Å) and 2.1 Sr–Sb (3.53 Å) bonds per nm², for the two new faces together.", "The slab's two sides differ, so its energy and stress are their means, and any pair of numbers is in the order of the terminations.", "The slab is bare and stoichiometric. A learned potential (PET-OMat) chose its cut and starting positions, from which r²SCAN relaxed it, with its middle held. A reconstruction may have been missed, and no other thickness was tried.", "The values leave out spin–orbit coupling."], "structure": {"cell": {"a": 4.571, "c": 10.619}, "sites": [["Sr", "2g", 0, 0.5, 0.2461], ["Rh", "1a", 0, 0, 0], ["Rh", "1b", 0.5, 0.5, 0], ["Rh", "2g", 0, 0.5, 0.6256], ["Sn", "1c", 0.5, 0.5, 0.5], ["Sn", "2g", 0, 0.5, 0.8747], ["Sb", "1d", 0, 0, 0.5]], "relaxed_in": "r²SCAN", "starting_structure": "a calculated one from the Alexandria database", "slab": {"atoms": 30, "thickness_A": 13.7, "surface_cell": {"a": 4.57, "b": 10.62, "gamma": 90.0}}}, "values": {"mean_surface_energy_J_per_m2": 0.99, "work_function_eV": [3.82, 3.81], "mean_tensile_surface_stress_averaged_over_directions_N_per_m": 1.4, "outer_atoms_move_out_from_slab_middle_A": [{"Sr": -0.09, "Rh": {"least": -0.43, "greatest": 0.06}, "Sn": 0.03, "Sb": 0.2}, {"Sr": -0.13, "Rh": {"least": -0.41, "greatest": 0.02}, "Sn": {"least": 0.05, "greatest": 0.22}}]}, "ground_state": {"method": "r²SCAN", "program": "dft", "energy_above_hull_meV_per_atom": 17, "magnetic_order": "none"}, "run_times": {"this_property": ["The learned potential PET-OMat, first guess at the structure, which DFT may not use (10 atoms): 9 s on 4 vCPUs (Intel Xeon).", "The learned potential PET-OMat, screening and relaxations of candidate slabs, 3 runs (at most 112 atoms): from 47 s (1 face) to 6.0 min (13 faces) on 16 vCPUs (AMD EPYC), summing to 8.2 min.", "r²SCAN relaxation in a fixed cell, 6 runs (cell with vacuum): from 20 s (10 atoms, 64 k-points, 4 steps) to 3.0 min (60 atoms, 16 k-points, 5 steps) on 16 vCPUs, summing to 10 min.", "r²SCAN single point, 10 runs: from 22 s (10 atoms, 1,008 k-points) to 4.3 min (60 atoms, 30 k-points, cell with vacuum) on 16 vCPUs (Intel Xeon), summing to 15 min.", "r²SCAN single point (10 atoms, 144 k-points, cell with vacuum): 68 s on 4 vCPUs (Intel Xeon).", "Together these used 9.0 vCPU-hours.", "These runs were for 6 cuts of its faces together."]}}